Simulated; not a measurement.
{"material": "amorphous SiO₂/largely crystalline HfO₂ with an oxide layer of 50% V and 50% W", "family": "dipole layers between amorphous silica and largely crystalline hafnia", "design": {"dopant": "V", "codopant": "W", "share": 50}, "added_cations_1e14_per_cm2": {"V": 3.63, "W": 3.63}, "method": "Learned potentials made this structure. NEP89 quenched the two films, and PET-MAD relaxed them, and then, with every mass set to 25 u, melted the middle of the stack at 5000 K, held it at 3200 K for 4.5 ps, cooled it to 1400 K in 9 ps and then to 100 K, and relaxed it. r²SCAN at 500 eV (PAW, Γ point, dipole correction) then relaxed it for up to 12 steps, towards 0.12 eV/Å. Atoms tagged 0 stayed where the potentials put them, and those tagged 2 moved as one body. The undoped stacks' and crystalline oxides' values were calculated beforehand in the DFT code, with the same PAW files. A threshold shift is the vacuum step of a blank, which is the same stack with a layer of HfO₂, less this stack's. Each film's order is measured by the strongest Bragg peak of its outermost 12 cations, which is 1 in a perfect crystal. With only that many atoms, even a glass has a sizeable peak by chance. They are mostly atoms that are held during the melt, so either film can be less ordered nearer the layer. A cell counts only if a chain of bonds to oxygen joins the silica to the hafnia. By our own rule, a bond is within 1.25 times the sum of two covalent radii, or 3.1 Å for Ag, Cd, Hg, Tl, Pb, Bi and Po. This test wasn't applied to the blank's cells, or to those of the check against measurements.", "check_against_measurements": "This method missed its check: for six elements, differences between mean shifts were 0.32 V off, where 0.25 was allowed and predicting no change gives 0.44. That supports a large change's direction, and not its size. The other quantities are unchecked. No measured shift was compared for V. No measured shift was compared for W.", "limits": "There is no silicon channel, gate metal or fixed charge, and the layer was put at the interface by hand. The potentials have no explicit long-range electrostatics. PET-MAD's energies favour large dipoles more than r²SCAN's do, so it probably exaggerates differences between layers. The slab's free faces can set its gap. The melt's height is fixed by an assumed volume for each oxide, which the added thickness mostly repeats.", "zero_of_the_shifts": "The blank only adds HfO₂ to HfO₂, which should shift nothing, yet its vacuum step lies 0.26 ± 0.05 V from that of the stack with no layer, for an unknown cause. So the zero of these shifts is unsure by about that much, and those from the blank were mostly more negative than the measured ones. This layer's mean shift is negative from the blank and positive from the stack with no layer, so the calculation doesn't show which way it moves a threshold.", "threshold_shift_of_all_cells_V": {"mean": -0.227, "standard_error": 0.069, "cells": 107, "mean_from_the_stack_with_no_layer": 0.031}, "r2SCAN": {"vacuum_step_hafnia_less_silica_eV": -1.093, "slab_gap_eV": 2.815, "highest_filled_state_shares": {"O": 0.95, "Si": 0.0, "Hf": 0.05, "W": 0.0, "V": 0.0}, "lowest_empty_state_shares": {"O": 0.25, "Si": 0.0, "Hf": 0.01, "W": 0.06, "V": 0.67}, "threshold_shift_V": -0.91, "largest_force_left_eV_per_angstrom": 0.108, "dopants": {"V": {"effective_coordination_number": 3.59, "oxygen_bond_angstrom": 1.699, "share_of_its_oxygens_on_Si": 0.21, "share_of_its_oxygens_on_Hf": 0.29}, "W": {"effective_coordination_number": 4.11, "oxygen_bond_angstrom": 1.814, "share_of_its_oxygens_on_Si": 0.17, "share_of_its_oxygens_on_Hf": 0.44}}, "strongest_Bragg_peak_of_the_outermost": {"Hf": 1.0, "Si": 0.54}, "fewest_bonds_to_cut_to_part_the_films": 3, "Si_O_Si_bridges": 45, "oxygens_on_one_Si": 6, "O_O_bonds": 0}, "structure_from_the_learned_potentials": {"cell_angstrom": [10.5, 10.5, 31.0], "elements": "O O Si O Si Si Si O O O O Si O O O O O O O Si O Si O Si O Si Si O O Si O Si O O O O O Si O O Si O Si Si O O Si O O O O Si Si O O O Si O Si O O O O O O O O Si O Si Si O Hf O O Hf O Hf O O Hf O Hf O O O O O Hf Hf O O Hf O O O O Hf O O Hf O O O O O O O Hf Hf O O O O Hf O Hf O Hf Hf O O Hf Hf Hf O O Hf O O Hf O Hf O O O O Hf O Hf O O O O W O O O O W O V O V O W O W O O O O O O O V O O V O O O O O", "tags": "011100011011011010010101011011011011110001000101111110110001100010011101221111111222212112211211212112111122122121222221122211212222211122112121111111111111111111111111111111", "positions_angstrom": [[1.367, 3.552, 9.209], [3.152, 4.527, 20.299], [6.777, 5.079, 9.709], [4.682, 5.788, 12.42], [2.68, 0.043, 7.414], [1.785, 3.06, 7.713], [7.221, 2.867, 6.098], [4.297, 9.182, 14.05], [8.842, 9.713, 11.192], [1.906, 1.447, 7.646], [6.077, 10.481, 11.246], [5.87, 8.79, 13.788], [5.672, 4.278, 8.801], [8.91, 2.701, 16.853], [6.023, 8.09, 12.334], [3.459, 10.0, 8.76], [2.776, 4.392, 13.828], [0.466, 3.497, 6.788], [2.461, 7.602, 8.74], [2.036, 1.053, 11.99], [6.526, 1.433, 5.697], [1.132, 7.585, 13.162], [8.234, 2.994, 7.45], [7.571, 10.491, 10.539], [9.153, 5.465, 6.72], [5.149, 7.057, 11.484], [6.571, 1.207, 13.819], [6.089, 9.77, 6.931], [7.965, 1.552, 10.346], [4.942, 1.104, 11.634], [8.081, 5.749, 9.039], [10.442, 9.47, 11.005], [1.58, 2.58, 11.758], [5.876, 3.805, 6.311], [2.393, 0.61, 13.494], [0.362, 8.193, 11.885], [6.054, 6.325, 10.4], [1.304, 3.879, 10.824], [10.291, 7.312, 8.033], [7.688, 7.738, 7.509], [4.943, 3.433, 7.622], [6.508, 7.616, 14.708], [8.811, 6.591, 7.841], [9.366, 3.856, 6.568], [3.839, 0.305, 6.266], [3.946, 7.981, 10.83], [5.399, 0.698, 6.663], [2.552, 4.852, 11.181], [10.435, 4.606, 11.451], [7.455, 2.131, 12.786], [1.59, 8.74, 14.196], [9.86, 5.082, 12.932], [7.13, 2.615, 11.247], [5.242, 8.067, 8.721], [7.455, 4.11, 10.827], [10.293, 3.843, 13.949], [3.756, 8.474, 9.292], [8.5, 3.417, 5.178], [6.584, 8.789, 8.098], [3.434, 0.79, 11.178], [8.288, 5.441, 13.182], [1.533, 9.385, 7.118], [3.312, 3.668, 7.411], [7.314, 9.8, 9.147], [6.837, 10.098, 13.876], [0.505, 9.265, 9.51], [5.182, 1.82, 7.853], [2.821, 9.812, 14.386], [5.518, 2.464, 10.98], [3.127, 5.416, 12.589], [1.046, 8.33, 8.297], [0.744, 0.251, 11.519], [8.413, 9.657, 24.287], [4.915, 0.592, 25.814], [4.845, 4.107, 22.17], [4.736, 0.236, 20.387], [10.25, 6.092, 20.201], [8.328, 5.264, 20.446], [8.27, 9.413, 22.167], [5.27, 5.079, 18.326], [10.105, 2.785, 21.751], [10.16, 5.524, 24.006], [1.408, 4.405, 24.291], [3.163, 0.269, 24.003], [3.161, 5.516, 23.996], [10.215, 9.304, 20.343], [10.163, 0.274, 23.994], [0.007, 10.304, 16.245], [10.128, 2.415, 18.44], [6.662, 6.992, 25.388], [1.41, 0.591, 25.815], [1.784, 8.975, 17.948], [1.412, 0.169, 20.608], [1.408, 3.033, 25.765], [1.25, 4.121, 21.934], [7.033, 10.171, 16.97], [4.907, 3.034, 25.769], [5.076, 5.369, 20.498], [3.16, 2.99, 23.809], [5.034, 9.395, 21.947], [6.575, 2.582, 21.757], [8.409, 5.844, 25.821], [1.448, 9.291, 22.214], [9.342, 3.521, 19.937], [3.0, 9.381, 20.272], [4.774, 1.62, 21.961], [10.161, 8.247, 23.808], [6.661, 8.246, 23.804], [6.782, 7.968, 21.664], [10.162, 6.994, 25.393], [4.912, 5.843, 25.81], [4.976, 6.801, 22.037], [10.163, 2.998, 23.807], [6.734, 6.531, 20.216], [3.162, 6.989, 25.384], [3.162, 8.242, 23.8], [10.163, 1.741, 25.389], [6.663, 0.273, 23.997], [6.662, 1.739, 25.393], [3.075, 2.853, 21.684], [8.495, 4.182, 22.21], [8.413, 0.591, 25.815], [1.412, 9.656, 24.286], [3.162, 1.739, 25.393], [10.356, 7.823, 21.647], [5.041, 1.328, 13.254], [8.411, 8.286, 25.761], [3.331, 7.984, 21.712], [4.911, 8.284, 25.758], [8.414, 3.033, 25.763], [4.911, 4.401, 24.29], [6.662, 5.52, 23.999], [8.412, 4.408, 24.293], [10.24, 1.322, 20.282], [1.43, 1.576, 22.061], [8.541, 6.887, 21.851], [1.414, 8.284, 25.759], [4.913, 9.655, 24.286], [8.397, 1.593, 21.996], [8.479, 0.151, 20.534], [1.414, 5.843, 25.817], [1.158, 5.204, 16.129], [6.657, 2.994, 23.812], [8.604, 0.908, 18.515], [1.485, 5.38, 19.835], [6.242, 2.326, 17.894], [8.798, 6.598, 15.575], [6.849, 1.773, 15.285], [0.185, 6.335, 13.57], [1.334, 3.963, 14.988], [1.451, 2.503, 15.909], [7.357, 8.781, 18.045], [2.807, 10.374, 15.903], [6.594, 5.601, 17.485], [7.133, 9.094, 19.835], [3.496, 8.264, 18.322], [2.522, 6.871, 12.844], [7.471, 1.521, 17.05], [4.669, 9.651, 18.461], [7.987, 5.204, 18.286], [3.898, 7.544, 16.836], [1.203, 1.068, 18.313], [6.612, 3.996, 20.374], [4.112, 7.201, 19.745], [3.104, 1.441, 20.148], [7.564, 6.179, 14.71], [1.002, 3.989, 18.814], [6.471, 7.37, 17.523], [1.394, 10.427, 16.995], [6.662, 5.074, 15.757], [6.584, 1.043, 20.332], [2.022, 6.506, 18.649], [1.721, 6.808, 21.396], [8.876, 8.416, 17.903]]}, "structure_after_r2SCAN": {"cell_angstrom": [10.5, 10.5, 31.0], "elements": "O O Si O Si Si Si O O O O Si O O O O O O O Si O Si O Si O Si Si O O Si O Si O O O O O Si O O Si O Si Si O O Si O O O O Si Si O O O Si O Si O O O O O O O O Si O Si Si O Hf O O Hf O Hf O O Hf O Hf O O O O O Hf Hf O O Hf O O O O Hf O O Hf O O O O O O O Hf Hf O O O O Hf O Hf O Hf Hf O O Hf Hf Hf O O Hf O O Hf O Hf O O O O Hf O Hf O O O O W O O O O W O V O V O W O W O O O O O O O V O O V O O O O O", "tags": "011100011011011010010101011011011011110001000101111110110001100010011101221111111222212112211211212112111122122121222221122211212222211122112121111111111111111111111111111111", "positions_angstrom": [[1.367, 3.552, 9.209], [3.267, 4.473, 20.559], [6.776, 5.083, 9.721], [4.704, 5.867, 12.429], [2.68, 0.043, 7.414], [1.785, 3.06, 7.713], [7.221, 2.867, 6.098], [4.336, 9.156, 14.08], [8.863, 9.782, 11.174], [1.906, 1.447, 7.646], [6.106, 10.505, 11.283], [5.912, 8.763, 13.823], [5.672, 4.278, 8.801], [9.068, 2.635, 17.023], [6.077, 8.118, 12.342], [3.459, 10.0, 8.76], [2.878, 4.433, 13.785], [0.466, 3.497, 6.788], [2.461, 7.602, 8.74], [2.073, 1.038, 12.052], [6.526, 1.433, 5.697], [1.121, 7.579, 13.146], [8.234, 2.994, 7.45], [7.57, 10.521, 10.53], [9.153, 5.465, 6.72], [5.189, 7.108, 11.482], [6.662, 1.179, 13.904], [6.089, 9.77, 6.931], [7.928, 1.594, 10.344], [4.981, 1.108, 11.739], [8.081, 5.749, 9.039], [10.45, 9.48, 11.012], [1.606, 2.554, 11.771], [5.876, 3.805, 6.311], [2.417, 0.596, 13.562], [0.283, 8.196, 11.916], [6.065, 6.348, 10.39], [1.349, 3.859, 10.842], [10.291, 7.312, 8.033], [7.688, 7.738, 7.509], [4.943, 3.433, 7.622], [6.497, 7.55, 14.729], [8.811, 6.591, 7.841], [9.366, 3.856, 6.568], [3.839, 0.305, 6.266], [3.982, 8.035, 10.836], [5.399, 0.698, 6.663], [2.658, 4.774, 11.128], [10.524, 4.614, 11.549], [7.5, 2.12, 12.834], [1.661, 8.69, 14.183], [9.935, 5.051, 13.053], [7.136, 2.636, 11.309], [5.242, 8.067, 8.721], [7.445, 4.135, 10.863], [10.431, 3.838, 14.058], [3.756, 8.474, 9.292], [8.5, 3.417, 5.178], [6.584, 8.789, 8.098], [3.484, 0.77, 11.268], [8.353, 5.348, 13.353], [1.533, 9.385, 7.118], [3.312, 3.668, 7.411], [7.314, 9.8, 9.147], [6.893, 10.061, 13.934], [0.505, 9.265, 9.51], [5.182, 1.82, 7.853], [2.857, 9.785, 14.433], [5.517, 2.491, 11.096], [3.165, 5.429, 12.524], [1.046, 8.33, 8.297], [0.817, 0.211, 11.539], [8.511, 9.61, 24.544], [5.013, 0.546, 26.071], [4.954, 4.048, 22.42], [4.832, 0.184, 20.631], [10.347, 6.042, 20.488], [8.428, 5.218, 20.705], [8.352, 9.385, 22.408], [5.414, 5.072, 18.564], [10.197, 2.727, 21.997], [10.259, 5.478, 24.263], [1.507, 4.359, 24.548], [3.261, 0.222, 24.26], [3.26, 5.47, 24.253], [10.314, 9.244, 20.615], [10.261, 0.228, 24.252], [0.108, 10.159, 16.408], [10.209, 2.373, 18.673], [6.761, 6.946, 25.645], [1.509, 0.544, 26.073], [1.906, 8.944, 18.164], [1.507, 0.099, 20.906], [1.507, 2.987, 26.022], [1.332, 4.09, 22.121], [7.144, 10.142, 17.149], [5.006, 2.988, 26.026], [5.183, 5.327, 20.742], [3.259, 2.944, 24.066], [5.128, 9.35, 22.191], [6.671, 2.541, 22.009], [8.508, 5.798, 26.079], [1.549, 9.247, 22.478], [9.431, 3.471, 20.194], [3.085, 9.321, 20.521], [4.861, 1.564, 22.204], [10.26, 8.201, 24.066], [6.76, 8.199, 24.062], [6.883, 7.927, 21.921], [10.261, 6.948, 25.65], [5.01, 5.797, 26.068], [5.081, 6.746, 22.305], [10.261, 2.952, 24.065], [6.842, 6.494, 20.476], [3.261, 6.943, 25.641], [3.26, 8.196, 24.057], [10.262, 1.695, 25.646], [6.762, 0.227, 24.254], [6.761, 1.693, 25.65], [3.185, 2.795, 21.932], [8.583, 4.127, 22.464], [8.512, 0.545, 26.072], [1.51, 9.61, 24.544], [3.261, 1.693, 25.65], [10.452, 7.761, 21.918], [5.117, 1.308, 13.36], [8.51, 8.24, 26.018], [3.439, 7.924, 21.975], [5.01, 8.238, 26.015], [8.512, 2.986, 26.02], [5.01, 4.355, 24.547], [6.761, 5.474, 24.256], [8.511, 4.362, 24.55], [10.37, 1.265, 20.495], [1.523, 1.536, 22.333], [8.636, 6.845, 22.124], [1.513, 8.238, 26.016], [5.012, 9.609, 24.544], [8.504, 1.542, 22.219], [8.572, 0.112, 20.758], [1.512, 5.797, 26.074], [1.375, 5.222, 16.204], [6.755, 2.948, 24.069], [8.664, 0.906, 18.735], [1.572, 5.304, 20.136], [6.362, 2.31, 17.983], [8.84, 6.707, 15.652], [7.018, 1.694, 15.379], [0.2, 6.354, 13.659], [1.519, 3.998, 15.034], [1.746, 2.53, 15.895], [7.466, 8.782, 18.268], [2.842, 10.282, 15.972], [6.733, 5.591, 17.71], [7.22, 9.065, 20.063], [3.591, 8.195, 18.592], [2.442, 6.842, 12.656], [7.604, 1.486, 17.178], [4.778, 9.574, 18.706], [8.121, 5.189, 18.521], [4.016, 7.422, 17.144], [1.275, 1.082, 18.37], [6.713, 3.949, 20.618], [4.22, 7.156, 20.03], [3.179, 1.382, 20.398], [7.615, 6.162, 14.842], [1.092, 3.95, 19.067], [6.624, 7.361, 17.713], [1.492, 10.344, 17.146], [6.794, 5.078, 15.97], [6.67, 1.016, 20.573], [2.111, 6.473, 18.983], [1.824, 6.755, 21.701], [8.996, 8.445, 18.169]]}, "notes_on_the_results": {"note": "This is one small cell. Its step scatters from cell to cell by 0.6 to 1.2 V, depending on the layer, so only the mean of many is a prediction. A state's shares are as the DFT code divides it among the atoms, and another division would give other shares. In 26 of the 107 cells in the mean, cutting 3 bonds or fewer would part the two films. The other 81 have a mean shift of −0.27 ± 0.08 V."}, "run_times": ["melt and quench of 2 cells with the learned potential PET-MAD, 64 runs (174 atoms): 2,150 to 5,982 s each on 4 vCPUs (AMD EPYC, Intel Xeon).", "r²SCAN relaxation, 128 runs (174 atoms): 134 to 1,128 s each on 16 vCPUs (AMD EPYC, Intel Xeon).", "HSE06 single point (174 atoms): 727 s on 16 vCPUs (AMD EPYC)."]}